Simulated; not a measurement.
{"formula": "Sr6Y2Al4O15", "space_group": "C2", "property": "point defect", "of": {"defect": "Mn on Y's site"}, "method": {"name": "r²SCAN supercell at one k-point, searched from several starting structures in PBEsol, corrected for its size, and set against HSE06's band edges", "program": "VASP 6.6.1, with our DFT code for the band edges and the permittivity, and pydefect 0.10.1 for the correction", "known_error": "Twenty-nine levels of Ti to Cu, nearly all in tetrahedral semiconductors, were 0.2 eV from measured ones on average, but both in gaps of over 3.5 eV were 0.8 too high; formation energies were 0.5 eV off for Schottky and Frenkel pairs, nearly all in halides, and a like calculation of neutral oxygen vacancies was 0.8 eV off."}, "notes": ["Charges from +4 to −2 were calculated, in a supercell of 81 atoms whose images lie 9.6 Å apart. There, at one k-point, VASP relaxed 38 defect structures with PBEsol, and then, with r²SCAN, the best at each charge that the defect held. A relaxation stops, often at its first step in the second functional, once it is predicted to gain under 4 meV more in the first or 8 meV in the second, and that gain is counted. One that runs out of steps may have up to 50 meV left. The size correction (after Kumagai and Oba) uses a static permittivity of 12 to 21 by axis.", "Where Mn has a partly filled d or f shell, its levels are less sure, since r²SCAN misplaces such a shell.", "Places off the site weren't searched at a charge of +4, and so small an ion may lie lower at one. Only the nearest neighbours are listed, so longer bonds may be left out. HSE06 often makes so wide a gap too narrow, by a few tenths of an eV or, in the widest, by over 2 eV, so levels may lie further from one edge or both than is given, and one just inside the true gap may be missed. The edges' error also passes into the formation energies of charged states, and of those with a shallow or localised carrier.", "The remaining notes are on the crystal's structure and ground state.", "The gap in r²SCAN is typically 20 to 30% too narrow, by our tests."], "caution": "Some of these results are doubtful; see the notes after them.", "structure": {"cell": {"a": 17.58, "b": 5.733, "c": 7.697, "beta": 90.75}, "sites": [["Sr", "2a", 0, 0, 0], ["Sr", "2b", 0, 0.9351, 0.5], ["Sr", "4c", 0.1591, 0.5644, 0.9671], ["Sr", "4c", 0.1733, 0.5451, 0.5042], ["Y", "4c", 0.157, 0.0404, 0.2463], ["Al", "4c", 0.0131, 0.5004, 0.2267], ["Al", "4c", 0.1907, 0.0521, 0.7561], ["O", "2a", 0, 0.5037, 0], ["O", "4c", 0.0432, 0.2159, 0.272], ["O", "4c", 0.0706, 0.6136, 0.6918], ["O", "4c", 0.0883, 0.7039, 0.2589], ["O", "4c", 0.1371, 0.0324, 0.9481], ["O", "4c", 0.1592, 0.0398, 0.5372], ["O", "4c", 0.2399, 0.3199, 0.7667], ["O", "4c", 0.2393, 0.3293, 0.2269]], "relaxed_in": "r²SCAN", "starting_structure": "a calculated one from the Materials Project"}, "values": {"host_band_gap_eV": 5.72, "stable_charges": [1, 0, -1], "transition_levels": [{"charges": "+1/0", "above_valence_band_eV": 1.82, "below_conduction_band_eV": 3.91}, {"charges": "0/-1", "above_valence_band_eV": 2.86, "below_conduction_band_eV": 2.86}], "formation_energy_with_fermi_level_at_valence_band_top_eV": {"+4": 0.1, "+1": -0.79, "0": 1.03, "-1": 3.89}, "formation_energy_with_fermi_level_in_mid_gap_eV": 1.03, "growth_for_these_energies": {"favours_the_defect": "most", "chemical_potentials_from_elements_at_0_K_eV": {"Mn": 0.0, "Y": -3.86}, "in_equilibrium_with": ["solid Sr₃Al₄O₉ (structure by analogy)", "solid Y₂O₃ from the Materials Project", "solid Sr₄Mn₂O₇ (structure by analogy)"]}, "unpaired_electrons": {"+1": 3, "0": 4, "-1": 5}, "capture_of_a_carrier": {"charge_before": -1, "captures": "hole", "zero_phonon_line_eV": 2.86, "relaxation_energy_eV": 1.4, "mean_phonon_energy_meV": 56, "huang_rhys_factor": 25.1, "classical_barrier_to_nonradiative_capture_eV": 0.38, "emission_peak_if_radiative_eV": 1.46, "emission_width_at_300_K_eV": 0.74}}, "ground_state": {"method": "r²SCAN", "program": "our DFT code", "energy_above_hull_meV_per_atom": 0, "magnetic_order": "none"}, "notes_on_the_results": {"notes": ["Aligned by the mean electrostatic potential, HSE06's valence-band top lies 0.77 eV below r²SCAN's, and its conduction-band bottom 0.14 eV above r²SCAN's, whose gap is 4.82 eV with the supercell's settings. Unless it is said below, a deep level stays put while those edges move, so its depth changes by that edge's shift.", "At a charge of +1, with three unpaired electrons and 96% of the atoms' spin on one Mn, it has 6 O at 1.92 to 2.10 Å, where Y had 6 O at 2.21 to 2.32 Å. At a charge of 0, with four unpaired electrons and 96% of the atoms' spin on one Mn, it has 6 O at 1.93 to 2.37 Å, where Y had 6 O at 2.21 to 2.32 Å. At a charge of −1, with five unpaired electrons and 95% of the atoms' spin on one Mn, it has 6 O at 2.12 to 2.32 Å, where Y had 6 O at 2.21 to 2.32 Å.", "At a charge of −1 the defect can capture a hole from the valence-band top, which frees 2.86 eV. The atoms then move, by 4.1 amu^½ Å in mass-weighted distance, and give 1.40 eV to phonons, so the emission peaks at 1.46 eV. Of that relaxation, 0.43 eV is the correction for the cell's size, mostly for the ions' polarisation beyond it. The motion and its forces are only those within the cell. By the forces that set off that motion, the phonons' mean energy is 56 meV, and so the Huang–Rhys factor is 25. That makes the band 0.66 eV wide at half its height in the cold, and 0.74 eV at 300 K. The two states' parabolas cross 0.38 eV up, which is the classical barrier to capture without light. Any error in HSE06's gap passes into these energies. Stiff modes rule the phonons' mean energy, so the Huang–Rhys factor is a lower bound. The hole is taken from its band's edge, though by this method it first traps itself in this crystal, by 1.05 eV, which would lower the zero-phonon line by as much. This isn't the light of a transition within Mn's own d or f shells, which wasn't calculated. In our tests in GaN, this method's emission peaks were 0.15 to 0.9 eV too low.", "With the Fermi level at the valence-band top, the formation energy is 0.91 eV at a charge of +2. By these runs that charge is never stable, and in a larger cell the defect may not keep it.", "O₂ is taken as no richer than at 1000 K and 1 bar, and all else is at 0 K. With the Fermi level less than 0.79 eV above the valence-band top, or less than 1.83 eV below the conduction-band bottom, its energy is below zero, so it would form until it had pushed the Fermi level back."]}, "run_times": {"this_property": ["Our DFT code, r²SCAN single point (27 atoms, 24 k-points): 18 s on 4 vCPUs (Intel Xeon).", "Our DFT code, HSE06 single point with band energies (27 atoms, 15 k-points, bands at 3 k-points): 6.9 min on 16 vCPUs (Intel Xeon).", "Our DFT code, r²SCAN single point with band energies (27 atoms, 50 k-points, bands at 4 k-points): 35 s on 16 vCPUs (Intel Xeon).", "Our DFT code, r²SCAN DFPT Γ-point phonons, permittivity and Born charges with their ground state (27 atoms, 24 k-points, 48-point k-mesh for the field's response in a reduced basis): 33 min on 16 vCPUs (Intel Xeon).", "pydefect, finite-size charge corrections, 37 runs: 1 to 3 s each on 4 vCPUs (AMD EPYC), summing to 92 s.", "Its runs, timed or not, include those on the perfect crystal, and any on an element, but not those behind its hull of competing phases."]}}